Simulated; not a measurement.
{"subject": "Diffusion of one Cr adatom at a B step (with a triangular microfacet) of Pd(111)", "series": ["Adatoms at a B step (with a triangular microfacet) of Pd(111), in which the adatom changes", "Cr adatoms at a B step (with a triangular microfacet) of metals' close-packed faces, in which the substrate's metal changes"], "substrate": "The cell has Pd₉₆ and one adatom, in 10.96 × 12.85 Å at 90°, and is 24.9 Å high. It was cut from the fcc crystal (a = 3.875 Å in PBEsol), with close-packed rows along x, and its lowest 48 atoms are held. The slab is the vicinal (3 3 2) face, whose straight steps have no kinks and lie only five or six rows apart. The clean slab was relaxed in each semilocal method, also from one random shake, which found nothing lower by over 0.02 eV. No other reconstruction was tried, whatever the real face does.", "method": {"PBEsol": "Plane-wave PAW in the DFT code, with a cutoff of 420 eV (the middle of a smooth one), 3 × 3 k-points centred on Γ, Gaussian smearing of 0.15 eV extrapolated to zero, and a dipole correction. Spin is collinear, with a free moment. Each site and saddle is converged to 0.03 eV/Å on DFT's own forces, and each saddle's DFT curvature along its path is negative or nearly zero, unless a doubt says otherwise. Forces had an SCF tolerance of 1e-6 eV an atom, which is looser than the default. Each energy had the default, and the program's search for lower electronic states. In a magnetic slab that search keeps the order of the slab's moments.", "r²SCAN+rVV10": "Converged in the same way at its own lattice constant (+0.4%), with a cutoff of 510 eV. Its points began at PBEsol's, and it had no search of its own for other sites or paths.", "RPBE": "Converged in the same way at its own lattice constant (+2.7%), with a cutoff of 420 eV. Its points began at PBEsol's, and it had no search of its own for other sites or paths.", "search": "The learned potential PET-OMat-S v1.0.0, corrected to this case's 31 PBEsol points, proposed the structures. From 19 unlike places it found 7 sites and traced 4 paths between sites, and 3 exchanges with one surface atom, of which DFT followed the lowest if it came within about 0.6 eV of the hops. Every energy here is DFT's, but which sites a saddle joins, and the stability of each point in other directions, rest on that corrected potential.", "left_out": "The energies have no zero-point or thermal part, and no spin–orbit coupling. The cell is neutral, and the surface has no defects but those named."}, "known_errors": ["Against 5 measured barriers along steps, r²SCAN+rVV10's median error is 35% (0.27 eV), and against 10 measured Ehrlich–Schwoebel barriers it is 0.15 eV (120% of their mean size), with 0.68 eV the worst. PBEsol's are 39% and 136%, and RPBE's 30% and 98%. Always guessing the median measured value would err by 18% and 0.05 eV (44%), so both miss our marks. It was noticed afterwards that one measured descent probably counts from a trap at the step's brink. Counted so, r²SCAN+rVV10's median error falls to 0.10 eV (85%), which still misses. Real steps have kinks, at which descent can be easier. On flat faces, mostly of metals, r²SCAN+rVV10's barriers have a median error of 26% against 87 measurements, which misses our mark of 20%.", "Against 26 measured adsorption energies of metal atoms, nearly all on metals, r²SCAN+rVV10's median error is 26% (0.53 eV; always guessing the measured median gives 15%), and it binds too strongly in 21. That misses our mark of 10%.", "A harder search from other starts, begun on another potential, was made for 7 random cases of this sort (1 slower one had not ended, and may do worse). It changed none of 27 barriers by over 0.03 eV, and 1 more had a value in only one of the searches. Rearranged structures are only met by chance, and it met one over 0.1 eV below the usual search's lowest in none of those cases.", "In 4 random cases at steps, one more layer with a finer k-mesh and more vacuum changed barriers by a mean of 0.02 eV (4% of their mean size) and at most 0.05 eV, and adsorption energies by a mean of 0.01 eV (1% or less of their mean size) and at most 0.01 eV. It changed one case's Ehrlich–Schwoebel barriers by more, from +0.09 to -0.06 eV by a hop, and from -0.07 to -0.16 by exchange. Wider terraces weren't tried. "], "meanings": "An adsorption energy is from the clean slab and the free atom, and is negative where the atom binds. The terrace's hop runs along the step, between the first and second rows behind the edge's own. A barrier for descending counts from the lowest site at the brink, or from the terrace's if the brink has none. An Ehrlich–Schwoebel barrier is the descent's saddle less that of the terrace's hop. In an exchange the adatom takes the place of an atom of the edge, and pushes it out to the step's foot. Exchange on the terrace and along the foot isn't covered, though on some (100) faces it is the terrace's easier move.", "doubts": ["Some of these results are doubtful; see the notes after them."], "energies_eV": {"barrier for hopping on the terrace": {"PBEsol": 0.08, "r²SCAN+rVV10": 0.072, "RPBE": 0.072}, "barrier for hopping along the step's foot": {"PBEsol": 0.359, "r²SCAN+rVV10": 0.432, "RPBE": 0.349}, "barrier for descending by a hop": {"PBEsol": 0.705, "r²SCAN+rVV10": 0.646, "RPBE": 0.587}, "Ehrlich–Schwoebel barrier, by a hop": {"PBEsol": 0.657, "r²SCAN+rVV10": 0.642, "RPBE": 0.548}, "barrier for descending by exchange": {"PBEsol": 0.136, "r²SCAN+rVV10": 0.215, "RPBE": 0.139}, "Ehrlich–Schwoebel barrier, by exchange": {"PBEsol": 0.088, "r²SCAN+rVV10": 0.211, "RPBE": 0.1}, "energy at the step's foot, from the terrace": {"PBEsol": -0.943, "r²SCAN+rVV10": -0.852, "RPBE": -0.772}, "adsorption energy at the step's foot": {"PBEsol": -4.284, "r²SCAN+rVV10": -3.859, "RPBE": -3.313}, "adsorption energy in the rearranged structure": {"PBEsol": -4.5}}, "agreement_between_methods": ["The barrier for hopping along the step's foot spans 0.083 eV among these 3 methods, or 22% of their mean size.", "The adsorption energy at the step's foot spans 0.971 eV among these 3 methods, or 25% of their mean size.", "Of descent by a hop and descent by exchange, descent by exchange is lower in PBEsol, r²SCAN+rVV10 and RPBE.", "They agree on the sign of each energy that more than one of them gives."], "rates_per_second": {"about": "At 25, 100, 250 and 400 °C, for crossing one copy of that saddle from the site that its barrier counts from, by transition-state theory with no tunnelling or recrossing. Every method takes PBEsol's prefactors, which treat the adatom alone, on a held slab, as a quantum harmonic oscillator. The prefactors haven't been checked against measurements, and an error of 0.1 eV in a barrier changes a rate 49-fold at 25 °C and 5.6-fold at 400 °C.", "hopping on the terrace": {"prefactor": "2.2e12, 2.2e12, 2.2e12, 2.2e12 (from vibrations of 3.0, 3.3 and 5.5 THz at the site, and 4.4 and 5.6 THz across the saddle)", "note": "The barrier is under 3 kT from 25 °C in r²SCAN+rVV10 and RPBE, and from 100 °C in PBEsol. The motion is then no longer by separate hops, and the rate is only a scale.", "PBEsol": "9.8e10, 1.8e11, 3.7e11, 5.6e11", "r²SCAN+rVV10": "1.3e11, 2.4e11, 4.5e11, 6.4e11", "RPBE": "1.3e11, 2.4e11, 4.5e11, 6.4e11", "fastest_over_slowest": "1.4, 1.3, 1.2, 1.1"}, "hopping along the step's foot": {"prefactor": "2.6e12, 2.6e12, 2.6e12, 2.6e12 (from vibrations of 2.9, 4.9 and 5.5 THz at the site, and 4.6 and 6.7 THz across the saddle)", "PBEsol": "2.2e6, 3.6e7, 8.9e8, 5.3e9", "r²SCAN+rVV10": "1.3e5, 3.8e6, 1.8e8, 1.5e9", "RPBE": "3.2e6, 5.0e7, 1.1e9, 6.3e9", "fastest_over_slowest": "25, 13, 6.3, 4.2"}, "descending by a hop": {"prefactor": "2.5e12, 2.5e12, 2.5e12, 2.5e12 (from vibrations of 3.0, 3.5 and 5.4 THz at the site, and 4.5 and 5.0 THz across the saddle)", "PBEsol": "3.1e0, 7.6e2, 4.1e5, 1.3e7", "r²SCAN+rVV10": "3.0e1, 4.7e3, 1.5e6, 3.7e7", "RPBE": "3.0e2, 3.0e4, 5.6e6, 1.0e8", "fastest_over_slowest": "99, 39, 14, 7.6"}, "descending by exchange": {"prefactor": "2.2e12, 2.2e12, 2.2e12, 2.2e12 (assumed to be that for hopping on the terrace, so these rates may be tenfold off or more)", "note": "The barrier is under 3 kT from 400 °C in PBEsol and RPBE. The motion is then no longer by separate hops, and the rate is only a scale.", "PBEsol": "1.1e10, 3.2e10, 1.1e11, 2.1e11", "r²SCAN+rVV10": "5.1e8, 2.8e9, 1.9e10, 5.4e10", "RPBE": "9.9e9, 2.9e10, 1.0e11, 2.0e11", "fastest_over_slowest": "22, 12, 5.8, 3.9"}}, "sites_and_saddles_in_PBEsol": {"terrace site": {"nearest_neighbours_A": "2 Pd at 2.43, 1 Pd at 2.44", "distance_beyond_the_edge's_row_A": -3.9, "height_over_the_edge's_row_A": 1.9, "most_displaced_atom_of_the_slab": "Pd, by 0.06 Å", "adatom's_Bader_charge_e": 0.77, "adatom's_Hirshfeld_moment_muB": -3.78, "cell's_moment_muB": 3.4, "change_in_the_work_function_eV": -0.56, "atoms_around_the_adatom_A": "Cr 0.00 0.00 0.00; Pd 1.42 -0.44 -1.91; Pd -1.43 -0.44 -1.91; Pd 0.00 1.93 -1.50; Pd 0.00 -2.72 -2.27; Pd 2.74 1.87 -1.49; Pd -2.74 1.87 -1.49; Pd 0.00 0.77 -3.97"}, "saddle on the terrace": {"energy_over_the_terrace_site_eV": 0.08, "nearest_neighbours_A": "2 Pd at 2.37", "distance_beyond_the_edge's_row_A": -3.44, "height_over_the_edge's_row_A": 1.89, "most_displaced_atom_of_the_slab": "Pd, by 0.14 Å", "adatom's_Bader_charge_e": 0.75, "adatom's_Hirshfeld_moment_muB": -3.86, "cell's_moment_muB": 2.93, "change_in_the_work_function_eV": -0.55, "adatom's_rough_share_of_the_motion_along_the_path": 0.97, "atoms_around_the_adatom_A": "Cr 0.00 0.00 0.00; Pd -0.76 1.54 -1.63; Pd 0.73 -0.94 -2.05; Pd 1.99 1.38 -1.50; Pd -2.02 -0.86 -1.88; Pd 0.67 3.75 -1.26; Pd -0.69 -3.19 -2.37; Pd 3.43 -0.88 -1.96; Pd -3.46 1.44 -1.58; Pd -0.69 0.32 -4.05"}, "site at the brink": {"energy_over_the_terrace_site_eV": 0.032, "nearest_neighbours_A": "2 Pd at 2.41, 1 Pd at 2.46", "distance_beyond_the_edge's_row_A": -1.56, "height_over_the_edge's_row_A": 1.85, "most_displaced_atom_of_the_slab": "Pd, by 0.09 Å", "adatom's_Bader_charge_e": 0.74, "adatom's_Hirshfeld_moment_muB": -3.77, "cell's_moment_muB": 4.27, "change_in_the_work_function_eV": -0.56, "atoms_around_the_adatom_A": "Cr 0.00 0.00 0.00; Pd -1.42 -0.44 -1.89; Pd 1.43 -0.44 -1.89; Pd 0.00 1.94 -1.51; Pd 0.00 -2.72 -2.23; Pd -2.73 1.87 -1.53; Pd 2.74 1.87 -1.53; Pd 0.00 0.83 -3.94"}, "saddle of the descent by a hop": {"energy_over_the_terrace_site_eV": 0.737, "nearest_neighbours_A": "2 Pd at 2.34", "distance_beyond_the_edge's_row_A": 0.88, "height_over_the_edge's_row_A": 1.61, "most_displaced_atom_of_the_slab": "Pd, by 0.12 Å", "adatom's_Bader_charge_e": 0.67, "adatom's_Hirshfeld_moment_muB": -4.03, "cell's_moment_muB": 4.21, "change_in_the_work_function_eV": -0.59, "adatom's_rough_share_of_the_motion_along_the_path": 0.91, "atoms_around_the_adatom_A": "Cr 0.00 0.00 0.00; Pd -1.49 -0.56 -1.72; Pd 1.49 -0.56 -1.72; Pd 0.00 -2.81 -2.03; Pd 0.00 0.77 -3.55; Pd -2.75 -2.88 -2.05; Pd 2.76 -2.88 -2.05; Pd -4.14 -0.57 -1.72; Pd 4.15 -0.56 -1.72"}, "saddle of the descent by exchange": {"energy_over_the_terrace_site_eV": 0.168, "nearest_neighbours_A": "1 Pd at 2.29, 2 Pd at 2.37", "distance_beyond_the_edge's_row_A": -1.07, "height_over_the_edge's_row_A": 1.48, "most_displaced_atom_of_the_slab": "Pd, by 0.66 Å", "adatom's_Bader_charge_e": 0.79, "adatom's_Hirshfeld_moment_muB": -3.31, "cell's_moment_muB": 4.87, "change_in_the_work_function_eV": -0.37, "adatom's_rough_share_of_the_motion_along_the_path": 0.38, "atoms_around_the_adatom_A": "Cr 0.00 0.00 0.00; Pd -0.02 1.96 -1.18; Pd 1.42 -1.03 -1.59; Pd -1.44 -1.03 -1.58; Pd 2.65 1.31 -1.23; Pd -2.68 1.31 -1.23; Pd -0.01 0.32 -3.51; Pd -0.01 -3.29 -1.98"}, "site at the step's foot": {"energy_over_the_terrace_site_eV": -0.943, "nearest_neighbours_A": "1 Pd at 2.41, 2 Pd at 2.53, 2 Pd at 2.57", "distance_beyond_the_edge's_row_A": 2.27, "height_over_the_edge's_row_A": -0.22, "most_displaced_atom_of_the_slab": "Pd, by 0.16 Å", "adatom's_Bader_charge_e": 0.83, "adatom's_Hirshfeld_moment_muB": -3.38, "cell's_moment_muB": 5.15, "change_in_the_work_function_eV": -0.18, "atoms_around_the_adatom_A": "Cr 0.00 0.00 0.00; Pd 0.00 -0.97 -2.21; Pd 1.38 1.38 -1.61; Pd -1.38 1.38 -1.61; Pd -1.36 -2.18 -0.14; Pd 1.36 -2.18 -0.14; Pd 2.74 -0.90 -2.06; Pd -2.74 -0.90 -2.06; Pd 0.00 3.70 -1.27"}, "saddle along the step's foot": {"energy_over_the_terrace_site_eV": -0.584, "nearest_neighbours_A": "1 Pd at 2.33, 1 Pd at 2.34, 2 Pd at 2.57", "distance_beyond_the_edge's_row_A": 2.17, "height_over_the_edge's_row_A": -0.24, "most_displaced_atom_of_the_slab": "Pd, by 0.20 Å", "adatom's_Bader_charge_e": 0.84, "adatom's_Hirshfeld_moment_muB": -3.36, "cell's_moment_muB": 4.4, "change_in_the_work_function_eV": -0.2, "adatom's_rough_share_of_the_motion_along_the_path": 0.9, "atoms_around_the_adatom_A": "Cr 0.00 0.00 0.00; Pd 0.00 1.59 -1.71; Pd 0.00 -2.34 -0.01; Pd 1.37 -0.84 -2.00; Pd -1.37 -0.84 -2.00; Pd -2.73 -2.18 -0.10; Pd 2.73 -2.18 -0.10; Pd -2.73 1.47 -1.61; Pd 2.73 1.47 -1.61; Pd 0.00 -3.24 -2.52; Pd 0.00 0.28 -4.13"}, "rearranged structure": {"energy_over_the_terrace_site_eV": -1.159, "nearest_neighbours_A": "1 Pd at 2.45, 1 Pd at 2.46, 1 Pd at 2.56, 1 Pd at 2.61, 1 Pd at 2.62, 1 Pd at 2.65, 1 Pd at 2.67, 1 Pd at 2.68", "distance_beyond_the_edge's_row_A": -0.04, "height_over_the_edge's_row_A": -0.16, "most_displaced_atom_of_the_slab": "Pd, by 2.42 Å, with its neighbours 1 Cr at 2.45, 1 Pd at 2.59, 1 Pd at 2.64, 1 Pd at 2.70, 1 Pd at 2.91 Å", "adatom's_Bader_charge_e": 0.92, "adatom's_Hirshfeld_moment_muB": -2.65, "cell's_moment_muB": 7.57, "change_in_the_work_function_eV": -0.11, "atoms_around_the_adatom_A": "Cr 0.00 0.00 0.00; Pd 1.01 2.16 0.57; Pd -0.01 -1.04 -2.23; Pd -1.35 1.37 -1.69; Pd -1.34 -2.23 -0.14; Pd 1.35 -2.24 -0.14; Pd 1.37 1.31 -1.85; Pd -2.66 0.05 0.21; Pd 2.67 0.07 0.20; Pd -2.74 -1.01 -2.22; Pd 2.74 -1.03 -2.23; Pd -0.04 3.70 -1.31"}}, "clean_surface": {"work_function_eV": {"PBEsol": 5.19, "r²SCAN+rVV10": 5.08, "RPBE": 4.87}, "largest_Hirshfeld_moment_of_an_atom_muB": {"PBEsol": 0.0, "r²SCAN+rVV10": 0.47, "RPBE": 0.37}}, "free_atom": {"moment_muB": {"PBEsol": 6.0, "r²SCAN+rVV10": 6.0, "RPBE": 6.0}}, "notes_on_the_results": {"doubts": ["The search met a structure in which the atom has gone beneath the surface, or displaced or reacted with its atoms, and which is 0.22 eV lower in PBEsol. So any barriers are those of a metastable adatom. In PBEsol that structure is the exchange's end.", "For the clean slab, the program warned in PBEsol that it couldn't rule out a lower magnetic state.", "The clean slab is magnetic in r²SCAN+rVV10 (up to 0.47 μB on an atom) and RPBE (up to 0.37 μB on an atom), but not in PBEsol. That magnetism may be an error of the functional, which its values then carry."]}, "run_times": ["r²SCAN+rVV10 relaxation of a bulk metal in the DFT code (1 atoms): 9 s on 8 vCPUs (AMD EPYC).", "r²SCAN+rVV10 relaxation of a clean slab (96 atoms): 2,330 s on 16 vCPUs (Intel Xeon).", "PBEsol relaxation of a bulk metal in the DFT code (1 atoms): 7 s on 8 vCPUs (AMD EPYC).", "PBEsol relaxation of a clean slab, 2 runs (96 atoms): 336 to 835 s each on 16 vCPUs (AMD EPYC, AMD EPYC 9755).", "search for sites and paths on the learned potential PET-OMat-S v1.0.0 (97 atoms): 167 s on 8 vCPUs (AMD EPYC).", "PBEsol single points that steer the search in the DFT code, 8 runs (97 atoms): 14 to 24 s each on one H100.", "search for sites and paths on the learned potential PET-OMat-S v1.0.0, corrected to the DFT points so far, 3 runs (97 atoms): 137 to 251 s each on 8 vCPUs (AMD EPYC, Intel Xeon).", "PBEsol points that settle a minimum, and its search for lower states, in the DFT code, 5 runs (97 atoms): 37 to 47 s each on one H100.", "PBEsol points that settle a saddle, and its search for lower states, in the DFT code, 4 runs (97 atoms): 40 to 53 s each on one H100.", "PBEsol single point of a clean slab, with the search for lower states, in the DFT code (96 atoms): 1,041 s on 16 vCPUs (AMD EPYC).", "PBEsol states of a free atom in the DFT code (1 atoms): 10 s on 8 vCPUs (AMD EPYC).", "PBEsol single points for the adatom's vibrations in the DFT code, 6 runs (97 atoms): 38 to 51 s each on one H100.", "r²SCAN+rVV10 single point of a clean slab, with the search for lower states, in the DFT code (96 atoms): 2,146 s on 16 vCPUs (AMD EPYC 9755).", "r²SCAN+rVV10 states of a free atom in the DFT code (1 atoms): 31 s on 8 vCPUs (AMD EPYC).", "r²SCAN+rVV10 points that settle a minimum, and its search for lower states, in the DFT code, 4 runs (97 atoms): 58 to 80 s each on one H100.", "r²SCAN+rVV10 points that settle a saddle, and its search for lower states, in the DFT code, 4 runs (97 atoms): 68 to 99 s each on one H100.", "RPBE relaxation of a bulk metal in the DFT code (1 atoms): 12 s on 8 vCPUs (AMD EPYC).", "RPBE relaxation of a clean slab, 2 runs (96 atoms): 258 to 980 s each on 16 vCPUs (AMD EPYC 9755).", "RPBE single point of a clean slab, with the search for lower states, in the DFT code (96 atoms): 571 s on 16 vCPUs (AMD EPYC).", "RPBE states of a free atom in the DFT code (1 atoms): 10 s on 8 vCPUs (AMD EPYC).", "RPBE points that settle a minimum, and its search for lower states, in the DFT code, 4 runs (97 atoms): 35 to 38 s each on one H100.", "RPBE points that settle a saddle, and its search for lower states, in the DFT code, 4 runs (97 atoms): 45 to 75 s each on one H100."]}